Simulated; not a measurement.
{"formula": "Mg2TaN3", "space_group": "C2/m", "property": "point defect", "of": {"defect": "O on N's site", "site": ["N", "8j", 0.2479, 0.1743, 0.2672]}, "method": {"name": "r²SCAN supercell at one k-point, searched from several starting structures in PBEsol, relaxed in VASP, given its energies by single points in our DFT code, corrected for its size, and set against HSE06's band edges", "program": "VASP 6.6.1 for the supercells' structures, with our DFT code for their energies, our DFT code for the band edges and the permittivity, and pydefect 0.10.1 for the correction", "known_error": "Twenty donors' levels were 0.15 eV from measured ones on average, but the seven deeper than 0.1 eV were 0.4 off and the worst 1.4; formation energies were 0.5 eV off for Schottky and Frenkel pairs, nearly all in halides, and a like calculation of neutral oxygen vacancies was 0.8 eV off. All those tests but the oxygen vacancies' had VASP's energies for the supercells, and not our DFT code's. The cells weren't relaxed again in our DFT code, which would usually change the energies only slightly."}, "notes": ["Charges from +1 to −1 were calculated, in a supercell of 96 atoms whose images lie 10.7 Å apart. There, at one mean-value k-point, away from Γ, VASP relaxed eleven defect structures with PBEsol, and then, with r²SCAN, the best at each charge that the defect held. A relaxation stops, often at its first step in the second functional, once it is predicted to gain under 4 meV more in the first or 8 meV in the second, and that gain is counted. One that runs out of steps may have up to 50 meV left. The size correction (after Kumagai and Oba) uses a static permittivity of 22 to 81 by axis. Of two sites it is on the one that is lowest at a charge of +1, by 0.03 eV in PBEsol. Its other charges were started only there, and on another site its levels may differ.", "Only the nearest neighbours are listed, so longer bonds may be left out.", "The remaining notes are on the crystal's structure and ground state.", "The gap in r²SCAN is typically 20 to 30% too narrow, by our tests."], "caution": "Some of these results are doubtful; see the notes after them.", "values": {"host_band_gap_eV": 2.13, "stable_charges": [1, 0], "further_charges_may_be_stable": true, "transition_levels": [{"charges": "+1/0", "above_valence_band_eV": 2.13, "below_conduction_band_eV": 0.0, "kind": "shallow donor"}], "formation_energy_with_fermi_level_at_valence_band_top_eV": {"+1": -1.44, "0": 0.69}, "formation_energy_with_fermi_level_in_mid_gap_eV": -0.38, "growth_for_these_energies": {"favours_the_defect": "most", "chemical_potentials_from_elements_at_0_K_eV": {"O": -4.49, "N": -1.03}, "in_equilibrium_with": ["solid MgO from the Materials Project", "solid MgTa₂N₃ from the Materials Project"]}}, "structure": {"cell": {"a": 5.35, "b": 9.251, "c": 5.351, "beta": 109.64}, "sites": [["Mg", "2a", 0, 0, 0], ["Mg", "2d", 0, 0.5, 0.5], ["Mg", "4g", 0, 0.3372, 0], ["Ta", "4h", 0, 0.168, 0.5], ["N", "4i", 0.2308, 0, 0.7377], ["N", "8j", 0.2479, 0.1743, 0.2672]], "relaxed_in": "r²SCAN", "starting_structure": "a guess, made by putting other elements into another crystal's structure, and relaxing or resizing it with learned potentials"}, "ground_state": {"method": "r²SCAN", "program": "our DFT code", "energy_above_hull_meV_per_atom": 0, "magnetic_order": "none"}, "notes_on_the_results": {"notes": ["Aligned by the mean electrostatic potential, HSE06's valence-band top lies 0.52 eV below r²SCAN's, and its conduction-band bottom 0.08 eV above r²SCAN's, whose gap is 1.54 eV with the supercell's settings. These values leave out spin–orbit coupling, which narrows the ground state's gap by 0.03 eV. Unless it is said below, a deep level stays put while those edges move, so its depth changes by that edge's shift.", "The formation energies and levels are from single points in our DFT code with r²SCAN, at the same k-point, on the structures that VASP relaxed: the perfect cell's and the defect's at a charge of +1. The elements' energies are our DFT code's too, as the chemical potentials are. The structures, the spins, the orbitals that decide which states count and the band masses are VASP's. So are r²SCAN's own gap and band edges above.", "The level (+1/0) is shallow: no deeper state of its electron was found by a search that began in PBEsol, and a hydrogen-like model with a calculated band mass of 0.42 free-electron masses binds it by under 0.01 eV.", "At a charge of +1, it has 4 Mg at 2.17 to 2.23 Å and 2 Ta at 2.29 Å, where N had 2 Ta at 2.10 Å and 4 Mg at 2.19 to 2.27 Å.", "At a charge of −1 the extra electrons spread widely from each of the search's usual starting structures that settled in PBEsol, whose conduction band lies too low. So four distorted starting structures were relaxed again at a k-point where that band lies 0.34 eV higher. None gave a settled structure with those electrons localised in the gap. A DX centre isn't ruled out.", "N₂ and O₂ are taken as no richer than at 1000 K and 1 bar, and all else is at 0 K. With the Fermi level less than 1.44 eV above the valence-band top its energy is below zero, so it would form until it had pushed the Fermi level back."]}, "run_times": {"this_property": ["Our DFT code, r²SCAN single point, 3 runs: from 6 s (12 atoms, 84 k-points) to 82 s (96 atoms, 1 k-point) on 4 vCPUs, summing to 2.8 min.", "Our DFT code, HSE06 single point with band energies (12 atoms, 84 k-points, bands at 2 k-points): 51 s on 16 vCPUs (AMD EPYC).", "Our DFT code, r²SCAN single point with band energies (12 atoms, 180 k-points, bands at 4 k-points): 6 s on 4 vCPUs (AMD EPYC).", "Our DFT code, r²SCAN DFPT Γ-point phonons, permittivity and Born charges with their ground state (12 atoms, 5×5×5 k-mesh, further k-points of its own for the field's response): 26 s on 16 vCPUs (AMD EPYC).", "pydefect, finite-size charge corrections, 10 runs: 2 to 4 s each on 4 vCPUs (AMD EPYC), summing to 30 s.", "Its runs, timed or not, include those on the perfect crystal, and any on an element, but not those behind its hull of competing phases."]}}